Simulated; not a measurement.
{"formula": "Mg3Ir2In3", "space_group": "P-62m", "property": "electric field gradients and quadrupole couplings", "method": {"name": "r²SCAN", "program": "dft", "known_error": "These runs use's own PAW data, which differ from the ground state's."}, "notes": ["The gradients are for atoms at rest. Vzz is the tensor's principal value of largest size. A coupling is the size of eQVzz/h, for the isotope's tabulated quadrupole moment Q (Stone, IAEA, INDC(NDS)-0833, 2021).", "Spin–orbit coupling is left out, which can move the gradients at and beside Ir and In. In our tests it moved some heavy elements' by next to nothing, and Bi's in Bi₂Se₃ by over half."], "caution": "Some of these results are doubtful; see the notes after them.", "values": {"sites": {"Mg": {"Vzz_1e21_V_per_m2": 2.51, "asymmetry": 0.65, "isotope": "25Mg", "quadrupole_coupling_size_MHz": 12.1, "highest_NQR_line_MHz": 3.39}, "Ir": {"Vzz_1e21_V_per_m2": -4.04, "asymmetry": 0.0, "Vzz_axis": "along c", "isotope": "191Ir", "quadrupole_coupling_size_MHz": 79.6, "highest_NQR_line_MHz": 39.8}, "In": {"Vzz_1e21_V_per_m2": 11.1, "asymmetry": 0.93, "isotope": "115In", "quadrupole_coupling_size_MHz": 207, "highest_NQR_line_MHz": 31.9}}}, "structure": {"cell": {"a": 7.464, "c": 3.127}, "sites": [["Mg", "3f", 0.4078, 0, 0], ["Ir", "2d", "1/3", "2/3", 0.5], ["In", "3g", 0.7465, 0, 0.5]], "relaxed_in": "r²SCAN", "starting_structure": "a calculated one from the Alexandria database"}, "ground_state": {"method": "r²SCAN", "program": "dft", "energy_above_hull_meV_per_atom": 84, "magnetic_order": "none"}, "notes_on_the_results": {"notes": ["By Löwdin's projections in the DFT code, Ir's d orbitals hold 8.53 electrons, and dxy + dx²−y² − (dxz + dyz)/2 − dz² is +0.05, with z along the axis of Vzz. These counts move charge from anions to cations, so they compare only between sites with like neighbours, and to about 0.03 electron. A positive imbalance makes Vzz more positive, but uneven p orbitals, which aren't counted, often outweigh it.", "The gradient at Ir is less sure than the known error says.", "At Mg and In, a coarser mesh of k-points may change the gradient by up to a quarter, or by 0.04 × 10²¹ V/m² where it is small.", "Where the asymmetry is near 1, Vzz's sign and axis say little."]}, "run_times": {"this_property": ["r²SCAN single point with electric field gradients (8 atoms, 3,146 k-points): 2.0 min on 4 vCPUs (Intel Xeon).", "r²SCAN single point with electric field gradients on a coarser k-mesh as a check (8 atoms, 1,620 k-points): 57 s on 4 vCPUs (Intel Xeon).", "r²SCAN single point (8 atoms, 784 k-points): 44 s on 4 vCPUs (Intel Xeon).", "Together these used 15 vCPU-minutes."]}}